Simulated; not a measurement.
{"formula": "BiInSbO6", "space_group": "P4_2nm", "property": "optical response and colour of a metal", "method": {"name": "r²SCAN", "program": "dft", "known_error": "In our tests on 21 metals, its reflectance near 633 nm missed the measured one by 4 percentage points in the median, but by 19 to 28 in copper, TiN and AuAl₂, and in an earlier test by 38 in VN."}, "notes": ["The spectrum is that of independent particles, without local fields or spin–orbit coupling. The free electrons' damping isn't calculated, but taken as 0.1 eV. The transitions between bands are smeared by 0.1 eV, and their lifetimes, which would smooth peaks and dips, are left out.", "A reflectance is a flat surface's at normal incidence, and the colour is that of its mirror reflection in daylight. They and ε are means over polarisations. The film is free-standing and has that mean ε, and the sunlight is AM1.5G. The sphere is far smaller than the wavelength, and a value for a range is a mean over photon energy. The dip is the lowest clear local minimum from 390 to 750 nm, and its place is only rough.", "The lowest plasmon is taken as the first energy at which ε₁ rises through zero with an ε₂ under 2, or under 5 if that zero is sharp. The strongest peak of energy loss can lie far higher.", "The remaining notes are on the crystal's structure and ground state.", "By the formula's charges, its Bi or Sb has a partly filled s shell, so in the real crystal those ions may split into two valences and open a gap. In our tests BaBiO₃, SrBiO₃ and BiO₂ were metals with one Bi site, but had gaps in lower forms with two."], "structure": {"cell": {"a": 4.893, "c": 9.96}, "sites": [["Bi", "2a", 0, 0, 0], ["In", "2a", 0, 0, 0.3307], ["Sb", "2a", 0, 0, 0.6662], ["O", "4c", 0.1825, 0.1825, 0.5094], ["O", "4c", 0.1901, 0.1901, 0.8175], ["O", "4c", 0.2111, 0.2111, 0.1685]], "relaxed_in": "r²SCAN", "starting_structure": "a calculated one from the Alexandria database"}, "values": {"unscreened_plasma_energy_of_free_electrons_eV": 2.08, "least_unscreened_plasma_energy_over_polarisations_eV": 1.04, "polarisation_of_plasmon_and_onset": "across c", "lowest_plasmon_eV": 1.23, "interband_onset_eV": null, "width_of_clear_window_above_plasmon_eV": 0.79, "reflectance_percent": {"450 nm": 14, "550 nm": 19, "633 nm": 15, "650 nm": 15}, "permittivity_at_633_nm": {"ε1": 5.2, "ε2": 0.69}, "dip_in_reflectance": {"wavelength_nm": 500, "reflectance_percent": 13}, "interband_ε2": {"0.5 eV": 7.3, "0.75 eV": 2.1, "1 eV": 0.29, "1.25 eV": 0.02, "1.5 eV": 0.01, "2 eV": 0.82, "3 eV": 1.4, "5 eV": 1.7}, "colour_CIELAB": {"L*": 48, "a*": -1, "b*": 7, "C*": 7}, "sunlight_absorbed_by_an_opaque_piece_percent": 77, "daylight_through_a_10_nm_film_percent": 77, "width_of_hyperbolic_range_eV": 0.36, "absorption_of_a_small_sphere_in_water_um2_per_um3": {"400 to 700 nm": 6.2, "700 to 1350 nm": 9.4}, "mean_interband_ε2_from_800_to_2500_nm": 1.4}, "ground_state": {"method": "r²SCAN", "program": "dft", "energy_above_hull_meV_per_atom": 70, "magnetic_order": "none"}, "notes_on_the_results": {"notes": ["The free electrons' plasma energy is 2.08 eV (2.4 across c and 1.0 along c). The plasmon is given for light polarised across c, where the crystal conducts best. With the transitions between bands, the lowest plasmon lies at 1.23 eV, where that polarisation's ε₁ rises through zero and ε₂, with the free electrons' part, is 0.37. By axis, the lowest plasmons are: 1.23 eV across c and 0.79 eV (a zero at 0.30 eV is too damped) along c.", "Up to 8 eV, the mean ε₂ of the transitions between bands has local peaks of 3.0 at 2.3 eV, 3.8 at 3.4 eV and 3.6 at 5.5 eV. For light polarised across c, the ε₂ of the transitions between bands is already over 1 at 0.3 eV, the lowest energy that is looked at, so no onset is given. But it falls under 1 higher up. Counting only energies below 5 eV, it stays there longest from 0.90 eV, and that stretch ends at 2.01 eV. It stays under 1 from the plasmon up to 2.01 eV, which is a clear window of 0.79 eV.", "At 633 nm, depending on the polarisation, it reflects 14% across c and 19% along c, a contrast of 5 points.", "Between 0.5 and 5 eV, a small sphere of it in water absorbs with its most prominent peak at 0.98 eV, where its cross-section for each volume is 61 μm² per μm³ and ε is −3.4 + 1.1i for the polarisation that absorbs most. The sphere's plasmon needs ε₁ near −3.5 and a small ε₂.", "From 0.82 eV to 1.18 eV the crystal is hyperbolic: ε₁ is negative for one polarisation and positive for another, and in both larger in size than ε₂. The loss matters least at 0.96 eV, where ε is −3.7 + 1.3i across c and 2.5 + 0.17i along c. Its lower end is set by the positive ε₁, and just beyond it ε is 0.51 + 0.56i along c. Its upper end is set by the negative ε₁, and just beyond it ε is −0.37 + 0.42i across c."]}, "run_times": {"this_property": ["r²SCAN single point with independent-particle optics (18 atoms, 294 k-points, 147-point k-mesh for the optics, 155 bands, k·p interpolation between the k-points): 1.8 min on 4 vCPUs (Intel Xeon)."]}}